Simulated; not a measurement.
{"formula": "Sm3NiAlS7", "space_group": "P6_3", "property": "relaxed structure and formation energy", "method": {"name": "r²SCAN", "program": "our DFT code", "known_error": "On compounds of trivalent lanthanides with 4f in the core in our tests, it missed measured volumes by 1.5% and five formation enthalpies by 0.1 eV per atom on average. Its competing phases and elements may have used any of our builds. Put on one zero, their energies agreed within 0.13 meV per atom in nine of ten, but about one magnetic run in fifty ended in another state."}, "notes": ["The hull is built from a list of measured and predicted phases of these elements, in the same method. Most of those were relaxed by a learned potential and then loosely by DFT, which in a few left the potential's cell as it was.", "A label such as S1 counts that element's sites, in the structure's order.", "Our list of phases has no other structure of this formula, so none was compared.", "Sm is calculated as trivalent, with its 4f electrons held in the core, so their moment and levels are left out. Its PAW file is pslibrary's, regenerated with an added f projector that was set by agreement with VASP.", "Holding 4f in the core leaves false steps in formation energy from one lanthanide to the next. The energy above the hull mostly cancels these steps. A frozen 4f shell overstates the lanthanides' contraction. In our r²SCAN tests against measured cells, insulators' volumes were typically 2% too large with Pr or Nd and 1 to 2% too small with Dy to Tm, against 0.5% too large with Y, La or Lu. Sm's empty 4f level may really lie below the conduction band, and narrow the gap.", "r²SCAN can choose the wrong magnetic order, or give one to a crystal that really has none."], "caution": "Some of these results are doubtful; see the notes after them.", "structure": {"cell": {"a": 9.74, "c": 6.185}, "sites": [["Sm", "6c", 0.1554, 0.3763, 0], ["Ni", "2a", 0, 0, 0.3268], ["Al", "2b", "1/3", "2/3", 0.4242], ["S", "2b", "1/3", "2/3", 0.784], ["S", "6c", 0.0976, 0.2287, 0.5879], ["S", "6c", 0.0922, 0.5691, 0.276]], "relaxed_in": "r²SCAN", "before_relaxation": {"source": "a calculated one from the Materials Project", "space_group": "P6_3", "cell": {"a": 9.782, "c": 6.115}, "sites": [["Sm", "6c", 0.1448, 0.3729, 0], ["Ni", "2a", 0, 0, 0.296], ["Al", "2b", "1/3", "2/3", 0.4263], ["S", "2b", "1/3", "2/3", 0.7905], ["S", "6c", 0.0913, 0.229, 0.5673], ["S", "6c", 0.0943, 0.5759, 0.2748]]}}, "values": {"formation_energy_eV_per_atom": -1.872, "energy_above_hull_meV_per_atom": 0, "band_gap_eV": 1.63, "gap_is_direct": false, "least_direct_gap_eV": 1.71, "density_g_per_cm3": 4.98, "volume_Å3_per_atom": 21.17, "magnetic_order_without_4f_moments": "antiferromagnetic", "kind_of_order_is_decided_in_this_method": true, "net_moment_without_4f_moments_μB_per_formula_unit": 0.0, "dimensions_of_bonding": 3, "is_polar": true, "nearest_neighbours_Å": {"Al–S": 2.22, "Ni–S": 2.44, "Sm–S": 2.81}, "neighbours": {"Sm": "7 S at 2.81 to 3.05 Å [2 more S at 3.85 to 3.89 Å]", "Ni": "6 S (3 at 2.44 and 3 at 2.52 Å) [NiS₆ octahedron, angles 83 to 95°]", "Al": "4 S (1 at 2.22 and 3 at 2.24 Å) [AlS₄ tetrahedron, angles 104 to 114°]", "S1": "1 Al at 2.22 Å and 3 Sm at 2.81 Å", "S2": "2 Ni at 2.44 and 2.52 Å (77° apart) and 3 Sm (1 at 2.81, 1 at 2.84 and 1 at 2.87 Å)", "S3": "1 Al at 2.24 Å and 3 Sm (1 at 2.82, 1 at 2.89 and 1 at 3.05 Å)"}, "shortest_distances_of_other_pairs_Å": {"Ni–Ni": 3.09, "Sm–Ni": 3.37, "Sm–Al": 3.6}, "lowest_mixture_of_other_formulas": [{"formula": "Sm3AlS6", "space_group": "Cmc2_1", "share_of_atoms": 0.833, "formation_energy_eV_per_atom": -2.139, "structure_is_from": "Alexandria"}, {"formula": "NiS", "space_group": "P6_3/mmc", "share_of_atoms": 0.167, "formation_energy_eV_per_atom": -0.486}], "energy_above_that_mixture_meV_per_atom": -8}, "notes_on_the_results": {"notes": ["DFT reaches this structure both by itself and after a learned potential has taken the relaxation's first steps. No distortion of lower symmetry was looked for, except any that an order of spins or orbitals brings, so the crystal may be unstable against one.", "Through its 7 S, Sm shares a face with 1 Ni, edges with 4 Sm, 1 Ni and 1 Al, and corners with 6 Sm, 1 Ni and 2 Al. Through its 6 S, Ni shares faces with 3 Sm and 2 Ni, edges with 3 Sm, and corners with 3 Sm. Through its 4 S, Al shares edges with 3 Sm, and corners with 6 Sm.", "The formation energy is relative to rhombohedral Sm, ferromagnetic fcc Ni, fcc Al and orthorhombic S₈.", "The band gap is indirect, from a point near k = (0.2, 0.03, 0.34) to L. At their nearest, the two edges' k-points lie 0.27 Å⁻¹ apart. The least direct gap lies at a point near k = (0.2, 0.07, 0.29). Here k is in the reciprocal axes of the conventional cell.", "Without a U, the gap in r²SCAN of a compound with moments on an open d shell can be several times too narrow."]}, "run_times": {"relaxation_and_ground_state": ["The learned potential PET-OMat, first guess at the structure, which DFT may not use (24 atoms): 9 s on 4 vCPUs (AMD EPYC).", "Our DFT code, r²SCAN single point, 4 runs (24 atoms, 36 k-points): from 20 s (light settings) to 48 s (spin-polarised) on 4 vCPUs (AMD EPYC), summing to 2.5 min.", "Our DFT code, r²SCAN single point, 8 runs (spin-polarised): from 15 s (24 atoms, 4×4×4 k-mesh, light settings) to 79 s (48 atoms, 32 k-points, light settings) on 16 vCPUs (AMD EPYC), summing to 5.0 min.", "Our DFT code, r²SCAN relaxation, 3 runs (24 atoms, spin-polarised): from 21 s (16 k-points, 5 steps) to 62 s (96 k-points, 5 steps) on 16 vCPUs (AMD EPYC), summing to 2.0 min.", "Our DFT code, r²SCAN single point with band energies, 3 runs (24 atoms, 96 k-points, spin-polarised): from 46 s (bands at 21 k-points) to 75 s (bands at 61 k-points) on 16 vCPUs (AMD EPYC), summing to 3.2 min.", "Together these used 2.9 vCPU-hours."]}}